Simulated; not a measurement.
{"formula": "Tl3Cu2NiF9", "space_group": "P-3m1", "property": "relaxed structure and formation energy", "method": {"name": "r²SCAN+U (U = 2.4 eV on Ni)", "program": "our DFT code", "known_error": "On oxides and halides with a U in our tests, it missed measured formation enthalpies by 0.03 eV per atom and volumes by 1% on average. Its competing phases and elements may have used any of our builds. Put on one zero, their energies agreed within 0.13 meV per atom in nine of ten, but about one magnetic run in fifty ended in another state."}, "notes": ["A learned potential took the relaxation's first steps, and DFT finished it. No distortion of lower symmetry was looked for, except any that an order of spins or orbitals brings, so the crystal may be unstable against one.", "The values with spin–orbit coupling rest on a further run, with no atom moved and the spins started along c. All the others leave it out. In our tests on six compounds, our DFT code and VASP differed by 0.01 eV per atom on average in the coupling's effect on the formation energy.", "The hull is built from a list of measured and predicted phases of these elements, in the same method. Most of those were relaxed by a learned potential and then loosely by DFT, which in a few left the potential's cell as it was.", "The energies of the metals with a U, and of O₂, F₂ and Cl₂, each have a shift that is fitted to measured formation enthalpies.", "In our tests on fluorides of Cr and Co, the method favoured the metal's higher valence by about 0.2 eV per metal atom, which bears on the energy above the hull.", "A label such as Tl1 counts that element's sites, in the structure's order.", "The formation energy is relative to hcp Tl, fcc Cu, Ni's fitted energy and F₂'s fitted energy.", "Our list of phases has no other structure of this formula, so none was compared.", "r²SCAN+U can choose the wrong magnetic order, or give one to a crystal that really has none."], "caution": "Some of these results are doubtful; see the notes after them.", "structure": {"cell": {"a": 5.783, "c": 7.079}, "sites": [["Tl", "1a", 0, 0, 0], ["Tl", "2d", "1/3", "2/3", 0.3361], ["Cu", "2d", "1/3", "2/3", 0.8359], ["Ni", "1b", 0, 0, 0.5], ["F", "3e", 0.5, 0, 0], ["F", "6i", 0.1658, 0.8342, 0.6664]], "relaxed_in": "r²SCAN+U (U = 2.4 eV on Ni)", "before_relaxation": {"source": "a calculated one from the Alexandria database", "space_group": "P-3m1", "cell": {"a": 5.877, "c": 7.193}, "sites": [["Tl", "1a", 0, 0, 0], ["Tl", "2d", "1/3", "2/3", 0.3381], ["Cu", "2d", "1/3", "2/3", 0.8365], ["Ni", "1b", 0, 0, 0.5], ["F", "3e", 0.5, 0, 0], ["F", "6i", 0.1659, 0.8341, 0.6666]]}}, "values": {"formation_energy_eV_per_atom": -1.974, "energy_above_hull_meV_per_atom": 33, "band_gap_eV": 0.0, "states_at_fermi_level_per_eV_per_atom": 0.11, "unenhanced_sommerfeld_coefficient_mJ_per_K2_per_mol_of_atoms": 0.26, "density_g_per_cm3": 7.85, "volume_Å3_per_atom": 13.67, "magnetic_order": "ferrimagnetic", "kind_of_order_is_decided_in_this_method": true, "net_moment_μB_per_formula_unit": 0.0, "formation_energy_with_spin_orbit_eV_per_atom": -1.935, "band_gap_with_spin_orbit_eV": 0.0, "states_at_fermi_level_with_spin_orbit_per_eV_per_atom": 0.11, "dimensions_of_bonding": 3, "is_polar": false, "nearest_neighbours_Å": {"Cu–F": 2.03, "Ni–F": 2.04, "Tl–F": 2.88}, "neighbours": {"Tl1": "12 F at 2.89 Å [TlF₁₂ cuboctahedron]", "Tl2": "12 F (3 at 2.88, 6 at 2.89 and 3 at 2.91 Å) [TlF₁₂ cuboctahedron]", "Cu": "6 F (3 at 2.03 and 3 at 2.06 Å) [CuF₆ octahedron]", "Ni": "6 F at 2.04 Å [NiF₆ octahedron]", "F1": "2 Cu at 2.03 Å (180° apart) and 4 Tl (2 at 2.89 and 2 at 2.91 Å)", "F2": "1 Ni at 2.04 Å, 1 Cu at 2.06 Å (Ni–F–Cu 180°) and 4 Tl (1 at 2.88 and 3 at 2.89 Å)"}, "shortest_distances_of_other_pairs_Å": {"Tl–Ni": 3.53, "Tl–Cu": 3.54}, "lowest_mixture_of_other_formulas": [{"formula": "TlCuF3", "space_group": "I4/mcm", "share_of_atoms": 0.667, "formation_energy_eV_per_atom": -1.922, "structure_is_from": "our own calculations"}, {"formula": "TlNiF3", "space_group": "Pm-3m", "share_of_atoms": 0.333, "formation_energy_eV_per_atom": -2.176, "structure_is_from": "the Materials Project"}], "energy_above_that_mixture_meV_per_atom": 33}, "notes_on_the_results": {"notes": ["The states at the Fermi level are averaged over about 0.1 eV. Its bands overlap so little that this average may be what gives it most of them, so they and the Sommerfeld coefficient are only rough.", "Through its 12 F, Tl1 shares faces with 6 Tl, 6 Cu and 2 Ni, and corners with 12 Tl. Through its 12 F, Tl2 shares faces with 6 Tl, 5 Cu and 3 Ni, and corners with 12 Tl. Through its 6 F, Cu shares faces with 8 Tl, and corners with 3 Cu (Cu–F–Cu 180°) and 3 Ni. Through its 6 F, Ni shares faces with 8 Tl, and corners with 6 Cu.", "The Cu ions lie on a symmetry axis and, by a rough count from the net moment, may have their d level partly filled, and no run started from a Jahn–Teller distortion that alternates from ion to ion. So r²SCAN+U could have missed a gap that needs such a distortion, or an order of the orbitals or charges.", "Occupations of the d shells' natural orbitals, out of 1 for each spin, with U = 2.4 eV on Ni: Ni, majority 1.00 × 3, 0.99 × 2 and minority 1.00 × 3, 0.10 × 2.", "The electrons with a U may settle in several states, and this is the lowest that a search found in this cell.", "It has no gap, as the valence and conduction bands overlap, by at least 0.20 eV.", "With spin–orbit coupling it has no gap, as the valence and conduction bands, of both spins together, overlap by at least 0.20 eV. Without it there is none, as they overlap by at least 0.20 eV. The two overlaps come from different k-points, so a change in them needn't all be the coupling's.", "The crystal comes out as a metal with its U, which suits insulators: a U favours moments, and an order of charges or orbitals that would open a gap can be missed."]}, "run_times": {"relaxation_and_ground_state": ["The learned potential PET-OMat, first guess at the structure, which DFT may not use (15 atoms): 9 s on 4 vCPUs (Intel Xeon).", "Our DFT code, r²SCAN+U single point, 8 runs (15 atoms): from 9 s (36 k-points, spin-polarised, light settings) to 52 s (144 k-points, spin-polarised, light settings) on 4 vCPUs (Intel Xeon), summing to 3.6 min.", "Our DFT code, r²SCAN+U single point, 6 runs (30 atoms, spin-polarised, light settings): from 5 s (50 k-points) to 30 s (72 k-points) on 16 vCPUs, summing to 2.0 min.", "Our DFT code, r²SCAN+U search for the lowest filling of the orbitals, 2 runs (15 atoms, 18 k-points, spin-polarised, light settings): 12 to 39 s each on 4 vCPUs (Intel Xeon).", "Our DFT code, r²SCAN+U relaxation, 4 runs (15 atoms, spin-polarised): from 10 s to 29 s (both of those: 525 k-points, 2 steps) on 16 vCPUs, summing to 73 s.", "Our DFT code, r²SCAN+U single point (15 atoms, 100 k-points, spin-polarised, light settings): 40 s on 4 vCPUs (Intel Xeon).", "Our DFT code, r²SCAN+U single point with band energies, 4 runs (15 atoms, 525 k-points, spin-polarised): from 22 s (bands at 8 k-points) to 51 s (bands at 395 k-points) on 16 vCPUs (Intel Xeon), summing to 2.3 min.", "Our DFT code, r²SCAN+U single point with density of states (15 atoms, 100 k-points, 800-point k-mesh for the density of states, spin-polarised): 36 s on 16 vCPUs (Intel Xeon).", "Our DFT code, r²SCAN+U+SOC single point with density of states (15 atoms, 100 k-points, 800-point k-mesh for the density of states): 4.0 min on 16 vCPUs (Intel Xeon).", "Our DFT code, r²SCAN+U+SOC single point with band energies (15 atoms, 100 k-points, bands at 16 k-points): 11 s on 16 vCPUs (AMD EPYC).", "Together these used 3.1 vCPU-hours."]}}